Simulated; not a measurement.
{"formula": "Hf4Ru3Ir", "space_group": "I4/mmm", "property": "Mössbauer parameters", "of": {"nucleus": "193Ir"}, "method": {"name": "r²SCAN", "program": "dft", "known_error": "These runs use the DFT code's usual PAW data, as the ground state did."}, "notes": ["The hyperfine field rests on the calculated magnetic order, leaves out its orbital and dipolar parts, which can be as large, and isn't given as a value. It has hardly been tested at this nucleus, and may be several times off.", "Spin–orbit coupling is left out, which can move the gradients at and beside Hf and Ir. In our tests it moved some heavy elements' by next to nothing, and Bi's in Bi₂Se₃ by over half.", "The gradients are those of the magnetic state, whose order, uneven filling of the orbitals or slight distortion can give a site a gradient or an asymmetry that the structure's symmetry forbids."], "caution": "The crystal's structure or ground state is in some doubt; see the notes after the results.", "values": {"sites": {"Ir": {"isomer_shift_mm_per_s": 1.33, "quadrupole_splitting_mm_per_s": -0.19, "Vzz_1e21_V_per_m2": -1.24, "asymmetry": 0, "Vzz_axis": "along c", "contact_hyperfine_field_T": null}}}, "structure": {"cell": {"a": 4.591, "c": 12.881}, "sites": [["Hf", "8g", 0, 0.5, 0.1256], ["Ru", "2a", 0, 0, 0], ["Ru", "4e", 0, 0, 0.2499], ["Ir", "2b", 0, 0, 0.5]], "relaxed_in": "r²SCAN", "starting_structure": "a guess, made by putting other elements into another crystal's structure, and relaxing or resizing it with learned potentials"}, "ground_state": {"method": "r²SCAN", "program": "dft", "energy_above_hull_meV_per_atom": 28, "magnetic_order": "ferromagnetic", "kind_of_order_is_decided_in_this_method": false}, "notes_on_the_results": {"notes": ["The parameters are for atoms at rest. Velocities are for the γ ray of 73 keV. The splitting has the sign of eQVzz, for the ground level's tabulated quadrupole moment Q of +751 mb (Stone, IAEA, INDC(NDS)-0833, 2021).", "At Ir the calculation gives a contact hyperfine field of +51.9 T, counted as positive along the crystal's net spin moment.", "By Löwdin's projections in the DFT code, Ir's d orbitals hold 7.95 electrons, and dxy + dx²−y² − (dxz + dyz)/2 − dz² is +0.03, with z along the axis of Vzz. These counts move charge from anions to cations, so they compare only between sites with like neighbours, and to about 0.03 electron. A positive imbalance makes Vzz more positive, but uneven p orbitals, which aren't counted, often outweigh it.", "The isomer shift is against Ir metal, from the density at the nucleus by a straight line that is fitted to the measured shifts of 7 sites. So few sites make the known error itself unsure, and five of them are complex ions, which we calculated in salts of our own choice.", "The remaining notes are on the crystal's structure and ground state.", "The magnetic order is undecided, since the lowest states are too close to rank with confidence. DFT often gives a metal weak moments that the real one lacks, so this one's may not be real."]}, "run_times": {"this_property": ["r²SCAN single point with electric field gradients (8 atoms, 3,087 k-points, spin-polarised): 2.4 min on 16 vCPUs (Intel Xeon).", "r²SCAN single point with electric field gradients on a coarser k-mesh as a check (8 atoms, 1,600 k-points, spin-polarised): 6.8 min on 4 vCPUs (Intel Xeon).", "r²SCAN single point (8 atoms, 784 k-points, spin-polarised): 91 s on 4 vCPUs (AMD EPYC).", "Together these used 71 vCPU-minutes."]}}